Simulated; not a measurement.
{"film": "amorphous In–Sn–Zn oxide (In:Sn:Zn = 4:1:1)", "defect": "one H in an oxygen vacancy", "series": "Single H atoms in oxygen vacancies in amorphous In–Sn–Zn oxide (In:Sn:Zn = 4:1:1), from site to site", "method": "Plane-wave PAW DFT in our DFT code, at the one k-point (¼, ¼, ¼) and at the film's own fixed lattice. r²SCAN found the structures, with the middle of a smooth cutoff at 330 eV in the searches and then at 540 eV. HSE06, DD-PBE0 and HISS are single points at those structures, at 510 eV. DD-PBE0 has 1/ε∞ = 0.248 of exact exchange, by the film's calculated ε∞, and HISS is a double range-separated hybrid. An even number of electrons was relaxed without spin, and then tested for a lower magnetic state in r²SCAN, but in the hybrids only at saddles with a narrow gap. \"HSE06, relaxed\" is no single point, but has each structure converged again in HSE06. At each charge DFT relaxed starting structures about the site, and for a full shell that stayed there a learned potential proposed more. The lowest form at the site was taken, which needn't be the lowest in the cell. Where hops were searched, it then settled, step by step, into any lower minimum that it reaches with its electrons kept, either over less than 0.2 eV or, if that minimum is no hop away, by a way no higher than its lowest hop. Values are for the settled form unless they say otherwise. Only forms with the H on metal were searched, and a hydroxyl beside trapped electrons may lie lower, as one did by 1.1 eV in r²SCAN in a cell of amorphous SnO₂. Further electrons count as the defect's if a metal within 4.2 Å of the H has a good share of them, so their trap may be a new bond beside it. Some starts at −1 moved metals, an O or the H by 1 to 3 Å to make room for one, and how fast such a form arises is unknown. The learned potential followed up only the first round of those starts, and only where that gave a new or lower form. A formation energy has the Fermi level at the conduction edge, counts O from ½O₂ and H from ½H₂ at rest, and has Kumagai and Oba's correction for a charge's images. A level (q/q′) is the Fermi level at which those charges tie. Levels are counted from the same method's conduction edge in the perfect cell, with its atoms at rest, so a negative one is in the gap and a positive one in the band. That edge is at Γ, from a 2×2×2 mesh. Electrons that spread over more than a quarter of the atoms are the band's, and give no value. Atoms' shares and charges, lengths and harmonic wavenumbers are r²SCAN's. A free energy adds the ideal gas and three modes for each atom that comes or goes, and no other change in the film's vibrations or edges. To see whether the glass itself had relaxed, each full shell's form was undone, with any missing O put back in the best of up to 25 holes. A form one hop away wasn't, and may include such a gain. It's the end of one of the lowest few hops, and others may end lower. A metal counts as bonded to O and to H within 2.65 and 2.45 Å for In, 2.6 and 2.35 Å for Sn and 2.5 and 2.25 Å for Zn. A bond to O is broken or made if it passes that by 0.15 Å on both sides. Coordinates are in Å from the O, the vacant site, the H or the middle of two H.", "film's_making": "The film is modelled by 6 cubic and periodic cells of 150 atoms, with no surface and no hydrogen of their own. They're fully oxidised (In at +3, Sn at +4, Zn at +2), so no cation dopes them, and they have no carriers. A learned potential cooled each from a melt, at 30 K/ps from 1,900 to 700 K, at no pressure. Its cations began mixed at random, and cells so small can't show whether they would separate. r²SCAN relaxed the cells to zero pressure, though a cube keeps a shear stress, mostly of 1 to 2 GPa, and aged them: it put a vacancy (neutral, and +2) or a proton at each O, or a hydride beside each metal atom, relaxed, undid that and relaxed again, and kept forms that were over 0.04 eV lower with no O–O or metal–metal bond. A wider search can still find lower ones. A sputtered or ALD film isn't made so, and its structure may differ.", "known_errors": "A random sample of defects was repeated, across some tens of amorphous oxides of In or Sn with various other cations. At the same structures, 34 r²SCAN levels differed in VASP by 0.03 eV, and 70 formation energies by 0.05 (root mean squares; 2 and 4% of the gap). From each method's conduction edge, 136 levels lay on average 0.53 eV higher in r²SCAN than in the RPA with G₀W₀'s edge, and 0.38 higher in HSE06 (20 and 14% of G₀W₀'s gap). DD-PBE0's and HISS's differed from the RPA's by 2 and 4% of it (root mean squares), though their gaps are 19 and 23% wider. None of those was a one-electron level, or that of a hydroxyl's own search. The following tests are of the same methods in amorphous In–Ga–Zn oxides, and not in this film. At 34 sites r²SCAN's search was repeated with twice the effort and another seed. Of their 60 forms, 49 kept their energy within 0.05 eV. Seven came out lower, by up to 0.4 eV (about 30% of r²SCAN's gap), and four higher, by up to 0.75. Forms in five compositions were relaxed again in cells eight times as large, in r²SCAN at the lower cutoff and with no new search. Some bare vacancies then gave their electrons to the band, and fell by 0.4 to 1.5 eV (30% of r²SCAN's gap or more), so the small cell can hold forms that a film wouldn't. They were all three neutral ones whose filled level lay within 0.3 eV of the conduction edge, three of 13 from there to 0.7, and seven of nine at +1 within 0.6, but none of 13 deeper forms. With electrons kept at the defect, 39 levels moved by 0.05 eV (root mean square; 4% of that gap), and 81 formation energies by 0.06, but 20 others, in which more than five atoms move over 0.5 Å, by 0.18 (15%). Those tests were made before starts that rearrange the film were added at −1. With about twice the starts, that form's energy then stayed within 0.05 eV at 11 of 16 sites, fell at two, by up to 0.7 eV (about half of r²SCAN's gap), and rose at three, by up to 0.5. In cells eight times as large, 20 forms with two electrons trapped beside one H were relaxed again too. Five of the nine whose filled level lay over r²SCAN's conduction edge or within 0.3 eV of it gave them to the band, but none of 11 deeper ones. With their electrons kept, their levels moved by 0.05 eV (root mean square; 3% of r²SCAN's gap).", "lab_check": "Nothing that this method gives for defects in this film has been checked against measurements. Against six measured amorphous oxides with Sn or Mg, HSE06's gaps were on average 31% too narrow, and HISS's and DD-PBE0's 12 and 15% off (root mean squares). What follows is of the same method in oxides of In, Ga and Zn alone. We found no measured thermodynamic level or formation energy of this defect in an amorphous film, so those and their trends with composition are unchecked. In crystalline ZnO, r²SCAN makes H on an O site a shallow donor, as is observed. Five of hydrogen's harmonic wavenumbers in crystalline ZnO and In₂O₃ were 5.3% from measured ones in r²SCAN (root mean square, with the stretches' anharmonicity taken out), which just misses our bar of 5%. This defect's two were 8% low and 5% high. HSE06's gap of amorphous InGaZnO₄ is 21% under measured ones, and DD-PBE0's and HISS's are 8 to 9% over.", "cell": {"atoms": "In40 Sn10 Zn10 O90", "side_Å": 12.52, "film's_density_g/cm³": 6.72}, "site": "cell 1, site 82 (In2Sn), an O that was chosen at random, apart from its cell's others", "that_O_in_the_perfect_film": {"its_metals_(and_how_many_O_each_has)": "Sn at 2.02 Å (5 O), In at 2.08 Å (5 O), In at 2.15 Å (6 O)", "Bader_charge_e": -1.29, "electron's_potential_energy_over_the_mean_at_O_eV": -0.39, "atoms_within_3.5_Å_xyz": "O 0.00 0.00 0.00; Sn -1.80 0.10 -0.89; In 1.56 0.52 -1.28; In 0.38 0.69 2.00; O -2.01 2.02 -0.40; O 0.83 -2.73 -0.73; O 1.68 -1.10 2.21; O 0.22 1.39 -2.69; O -1.96 -1.75 -1.68; O -1.40 0.07 2.81; O 3.26 0.01 0.01; O -3.23 -0.55 0.35; O 1.72 2.70 -0.92; O 1.85 2.16 1.80; Sn 1.05 -2.95 1.28; Zn 0.59 3.33 0.47; O -0.65 2.82 1.90"}, "cell's_gap_eV": {"r²SCAN": 0.85, "HSE06": 1.87, "DD-PBE0": 2.54, "HISS": 2.76, "HSE06, relaxed": 1.97}, "calculated_static_permittivity_in_the_correction": 15.4, "charges": [{"charge": "+1", "starting_structures": "28", "hydrogen_is": "H on metal", "hydrogen": [{"nearest_O_Å": 2.664, "its_metals": "Sn at 1.90 Å (4 O), In at 2.09 Å (5 O)", "Bader_charge_e": -0.46}], "from_the_chosen_site_Å": 0.32, "film's_change": {"furthest_move": "In by 1.70 Å", "move_over_0.5_Å": "1 In, 3 O and 1 Zn", "bonds_broken": "6 In–O and 2 Zn–O", "bonds_made": "5 In–O and 1 Zn–O"}, "atoms_within_3.5_Å_xyz": "H 0.00 0.00 0.00; Sn -1.63 -0.02 -0.97; In 0.67 0.46 1.93; In 1.02 -0.93 -2.18; O -0.90 -1.71 -1.83; O -1.95 1.86 -0.50; O -1.16 -0.18 2.62; O 0.44 1.09 -2.67; O 1.40 -2.61 -0.76; O -2.98 -1.00 0.06; O 1.99 -1.27 2.14; O -0.55 2.68 1.74; O 1.97 2.02 1.72; Zn 0.82 3.19 0.42; In -2.22 -1.78 1.87", "H's_wavenumbers_cm⁻¹": [1272, 821, 652], "formation_energy_eV": {"r²SCAN": 3.07, "HSE06": 3.14, "DD-PBE0": 3.44, "HISS": 3.93, "HSE06, relaxed": 3.16}, "of_which_the_images'_correction_in_r²SCAN_eV": 0.04, "a_lower_form_one_hop_away": {"hop": "from H on metal to a hydroxyl", "barrier_in_r²SCAN_eV": 0.93, "formation_energy_eV": {"r²SCAN": 2.29, "HSE06": 2.18, "DD-PBE0": 2.5, "HISS": 3.11, "HSE06, relaxed": 2.23}}, "to_add_for_a_free_energy_eV": {"for its H, against 0.05 bar of H₂": {"100 °C": 0.29}, "note": "Those two gases can't be in equilibrium together. In H₂, water sets a far lower potential for O, which wasn't calculated."}}, {"charge": "0", "starting_structures": "6, of which 5 gave electrons to the conduction band", "hydrogen_is": "H on metal", "hydrogen": [{"nearest_O_Å": 2.72, "its_metals": "In at 1.89 Å (4 O), In at 1.95 Å (5 O)", "Bader_charge_e": -0.46}], "trapped_electrons": {"of_the_highest_filled_level": "Sn with 4 O has 27% (and gains 0.54 e)"}, "from_the_chosen_site_Å": 0.63, "film's_change": {"furthest_move": "O by 1.16 Å", "move_over_0.5_Å": "4 O and 2 Zn", "bonds_broken": "1 In–O and 3 Zn–O", "bonds_made": "2 In–O and 3 Zn–O"}, "trapped_electrons'_Kohn–Sham_level_eV": {"r²SCAN": 0.22, "HSE06": -0.22, "DD-PBE0": -0.85, "HISS": -0.78, "HSE06, relaxed": -0.34}, "formation_energy_eV": {"r²SCAN": 4.3, "HSE06": 4.19, "DD-PBE0": 4.21, "HISS": 4.6, "HSE06, relaxed": 4.2}}, {"charge": "−1", "starting_structures": "76, of which 54 gave electrons to the conduction band and 3 trapped their charge elsewhere in the film", "hydrogen_is": "H on metal", "hydrogen": [{"nearest_O_Å": 2.566, "its_metals": "In at 1.77 Å (5 O), In at 1.93 Å (4 O)", "Bader_charge_e": -0.44}], "trapped_electrons": {"of_the_highest_filled_level": "Sn with 4 O has 24% (and gains 0.88 e), In with 4 O has 7% (and gains 0.26 e)", "closest_of_those_metals": "Sn–In at 2.95 Å, against 3.41 in the perfect film"}, "from_the_chosen_site_Å": 1.32, "film's_change": {"furthest_move": "O by 1.19 Å", "move_over_0.5_Å": "5 O and 2 Zn", "bonds_broken": "1 In–O and 3 Zn–O", "bonds_made": "3 In–O and 3 Zn–O"}, "atoms_within_3.5_Å_xyz": "H 0.00 0.00 0.00; In -0.31 0.01 1.74; In 0.53 -0.36 -1.82; O 2.41 -0.69 -0.56; O 0.93 1.92 -1.43; Zn -0.74 2.44 -0.59; O 0.89 -1.90 1.65; O -1.28 2.03 1.28; Zn 2.61 0.91 0.70; O -2.52 1.27 -0.96; O 1.47 1.31 2.25; Sn -2.37 -0.86 -1.65; O -2.22 -0.66 2.24; O -0.42 0.69 -3.40", "H's_wavenumbers_cm⁻¹": [1782, 684, 519], "trapped_electrons'_Kohn–Sham_level_eV": {"r²SCAN": 0.02, "HSE06": -0.51, "DD-PBE0": -1.15, "HISS": -1.04, "HSE06, relaxed": -0.63}, "formation_energy_eV": {"r²SCAN": 4.81, "HSE06": 4.48, "DD-PBE0": 4.2, "HISS": 4.56, "HSE06, relaxed": 4.46}, "of_which_the_images'_correction_in_r²SCAN_eV": 0.08, "to_add_for_a_free_energy_eV": {"note": "Those two gases can't be in equilibrium together. In H₂, water sets a far lower potential for O, which wasn't calculated."}}], "level_(+1/−1)_from_the_conduction_edge_eV": {"r²SCAN": 0.87, "HSE06": 0.67, "DD-PBE0": 0.38, "HISS": 0.32, "HSE06, relaxed": 0.65}, "that_level_with_the_lower_forms_one_hop_away_eV": {"r²SCAN": 1.26, "HSE06": 1.15, "DD-PBE0": 0.85, "HISS": 0.73, "HSE06, relaxed": 1.12}, "stable_charge_at_the_conduction_edge,_before_any_hop": {"r²SCAN": "+1", "HSE06": "+1", "DD-PBE0": "+1", "HISS": "+1", "HSE06, relaxed": "+1"}, "those_methods_agree_on_it": true, "notes": ["At charge +1, the film doesn't go back once the defect is undone, but in r²SCAN stays 0.06 eV over where it began.", "At charge 0, in r²SCAN, HSE06 and relaxed HSE06, the highest filled level lies over the conduction edge or within 0.6 eV of it, so in a larger cell the band may take its electrons.", "At charge −1, in r²SCAN, the highest filled level lies over the conduction edge or within 0.3 eV of it, so in a larger cell the band may take its electrons.", "At charge −1, a start whose charge was trapped further off, and so doesn't count as this defect's, lay 0.3 eV lower in the search.", "At charge −1, the film doesn't go back once the defect is undone, but in r²SCAN stays 0.07 eV over where it began."], "note_on_the_runs": "A run of rough relaxations has up to four, with the time of all and the steps of the longest.", "run_times": ["rough r²SCAN relaxations of a search, in our DFT code, 51 runs (150 atoms): 62 to 1,414 s each on 4 vCPUs (AMD EPYC, AMD EPYC 9755, Intel Xeon).", "relaxations with a learned potential, and not DFT, 2 runs (150 atoms): 4 to 7 s each on one shared H100.", "r²SCAN relaxation and single point, in our DFT code, 6 runs (150 atoms): 241 to 725 s each on 8 vCPUs (AMD EPYC 9755, Intel Xeon).", "single points in HSE06, DD-PBE0, HISS, with the search for lower states, in our DFT code, 4 runs (150 atoms): 41 to 128 s each on one H100.", "HSE06 relaxation and single point, in our DFT code, 4 runs (150 atoms): 21 to 56 s each on one H100.", "r²SCAN force constants by finite differences, in our DFT code, 3 runs (150 atoms): 136 to 457 s each on 8 vCPUs (AMD EPYC, AMD EPYC 9755, Intel Xeon).", "the molecule O₂ in each method, in our DFT code (2 atoms): 44 s on one H200.", "the molecule H₂ in each method, in our DFT code (2 atoms): 56 s on one H200.", "single points in r²SCAN, HSE06, DD-PBE0, HISS, with the search for lower states, in our DFT code (150 atoms): 110 s on one H100.", "single points in HSE06, with the search for lower states, in our DFT code (150 atoms): 36 s on one H100."]}